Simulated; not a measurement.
{"pair": "Br–In", "atomic_numbers": [35, 49], "series": ["Short-range repulsion between Br and another atom", "Short-range repulsion between In and another atom"], "about": "The energy of two neutral atoms as they're pushed together, over that of the separate atoms in the same method. It sets how an ion scatters and slows in plasma etching, sputtering and implantation. Each value is that of the lowest electronic state found with the nuclei at rest. A real collision can be too fast to stay in that state, and can eject electrons, and in a solid the neighbours change the last few eV.", "method": "All-electron calculations in PySCF, spin-unrestricted, with scalar relativity (spin-free X2C), Gaussian nuclei, density fitting and no spin–orbit coupling. The basis is Dyall's uncontracted all-electron triple-zeta one, to which we added even-tempered diffuse functions, and d and f functions in its gaps. It has no counterpoise correction. Of the functionals, r²SCAN is the main one, and only ωB97M-V has a term for dispersion.", "search": "At each distance r²SCAN searched the spins and the numbers of filled σ, π, δ and φ orbitals, in the like double-zeta basis, with real orbitals and the symmetry C2v. It moved one electron at a time, tried the neighbouring distances' configurations and orbitals, and tried opposite spins on the two atoms. The other methods ranked up to twelve of its configurations within 2 eV of its lowest, in that basis. Its own lowest few and each of theirs were then run in the triple-zeta basis, where each method gives its lowest. They all start from r²SCAN's orbitals, so they can miss a state that it puts higher or lacks, as where Hartree–Fock would part the two spins further, or slide into another of the same symmetry. No solution's stability was tested, so one may be a saddle point, and too high. For each free atom, up to eight within 2 eV were run in every method. A d-block atom was also run from every high-spin filling of its s and d orbitals, and of their hybrids. Under about 100 eV, Hartree–Fock then made a like search of its own for the pair, and gives the lower of its two results. MP2 and CCSD(T) weren't run on that search's states.", "correlated_methods": "CCSD(T) is unrestricted MP2 in the triple-zeta basis, plus the difference between CCSD(T) and MP2 in the double-zeta one, without its highest empty orbitals. For the pair it's the lowest over the configurations that are lowest in r²SCAN, ωB97M-V or MP2. A run with an amplitude over 0.6 has broken down, and isn't counted, for the pair or for an atom. CCSD(T) also needs the same Hartree–Fock determinant in both bases. So under 100 eV it isn't given where a jump in the difference between their MP2 correlation energies suggests otherwise, as at about 0.2% of points. MP2 and CCSD(T) correlate the outer 20 of the 84 electrons, and are given only at distances where a gap still lies between those and the rest. In MP2 tests of four heavy pairs that freeze shallow shells, that raised the repulsion by up to 4% at 20 to 110 eV, and by up to 16% at a few eV.", "formulas": "ZBL, Kr–C and Molière aren't calculations of this pair. They're the general screened Coulomb formulas that simulators of sputtering and implantation use, with the last two on Firsov's screening length, as in SDTrimSP's manual (Mutzke et al., report IPP 2019-02).", "numerical_checks": "A sample of 89 pairs was searched again, about twice as widely. Atoms with open d shells are the hardest to search, and there is one such atom in 39 of those pairs, and two in 14. Of the sample's 1845 distances, the second search was over 0.05 eV lower at 5 (at worst by 0.08 eV, for Mg–La at 2.2 Å, or 4% of its energy of 2.11 eV), and the first at 4 (at worst by 0.12 eV, for Br–Zr at 2 Å, or 7.1% of its energy of -1.67 eV). At 24 test geometries of 12 pairs, a much finer grid, exact integrals on the same density, and dropping fewer nearly dependent functions each moved r²SCAN's repulsion by at most 0.004 eV, and at most 0.7%.", "lab_check": "This sort of pair hasn't been checked against measurements, which we have only for pairs of noble gases. Pairs of noble gases missed our check against 26 curves of 14 pairs, which were fitted to the scattering of fast beams between 1954 and 1974, and mostly come from one review (Leonas, Sov. Phys. Usp. 15, 266 (1973)). At the middles of those curves, from 0.4 to 78 eV, r²SCAN's closest approach is off by a mean 5.4% (the mark was 5%, the signed mean is +3.7% and the worst 13%), CCSD(T)'s by 5.4% and the ZBL formula's by 9.7%. In its changes between pairs, of a mean 0.61 Å, r²SCAN is off by 21% (the mark was a third), with the right sign in 219 of the 222 over 0.1 Å.", "free_atoms_in_r²SCAN": {"Br": {"spin": 1, "highest_filled_level_eV": -7.75}, "In": {"spin": 1, "highest_filled_level_eV": -3.06}}, "energies_eV": [{"distance_Å": 0.3, "r²SCAN": 10265.9, "LDA": 10239.7, "PBE0": 10259.4, "ωB97M-V": 10265.6, "Hartree–Fock": 10277.7, "ZBL": 10543.9, "Kr–C": 10064.3, "Molière": 10665.6}, {"distance_Å": 0.35, "r²SCAN": 6957.7, "LDA": 6935.4, "PBE0": 6952.8, "ωB97M-V": 6957.9, "Hartree–Fock": 6970.4, "ZBL": 7067.1, "Kr–C": 6740.4, "Molière": 7470.2}, {"distance_Å": 0.4, "r²SCAN": 4929.3, "LDA": 4911.6, "PBE0": 4926.6, "ωB97M-V": 4930.5, "Hartree–Fock": 4943.8, "ZBL": 4902.4, "Kr–C": 4660.9, "Molière": 5396.1}, {"distance_Å": 0.45, "r²SCAN": 3470.6, "LDA": 3457.2, "PBE0": 3468.1, "ωB97M-V": 3471.4, "Hartree–Fock": 3478.4, "MP2": 3475.6, "CCSD(T)": 3475.7, "ZBL": 3495.6, "Kr–C": 3307.1, "Molière": 3984.5}, {"distance_Å": 0.5, "r²SCAN": 2500.1, "LDA": 2488.7, "PBE0": 2498.1, "ωB97M-V": 2500.8, "Hartree–Fock": 2506.8, "MP2": 2503.5, "CCSD(T)": 2503.9, "ZBL": 2548.9, "Kr–C": 2397.3, "Molière": 2990.2}, {"distance_Å": 0.6, "r²SCAN": 1409.2, "LDA": 1400.5, "PBE0": 1408.3, "ωB97M-V": 1410.0, "Hartree–Fock": 1416.5, "MP2": 1411.9, "CCSD(T)": 1412.6, "ZBL": 1428.0, "Kr–C": 1326.2, "Molière": 1742.6}, {"distance_Å": 0.7, "r²SCAN": 849.3, "LDA": 842.2, "PBE0": 848.5, "ωB97M-V": 850.0, "Hartree–Fock": 855.8, "MP2": 852.0, "CCSD(T)": 852.7, "ZBL": 843.1, "Kr–C": 773.4, "Molière": 1048.0}, {"distance_Å": 0.8, "r²SCAN": 520.0, "LDA": 514.3, "PBE0": 519.5, "ωB97M-V": 520.8, "Hartree–Fock": 525.7, "MP2": 522.1, "CCSD(T)": 522.8, "ZBL": 517.6, "Kr–C": 468.9, "Molière": 644.2}, {"distance_Å": 0.9, "r²SCAN": 317.4, "LDA": 313.0, "PBE0": 317.1, "ωB97M-V": 318.1, "Hartree–Fock": 321.7, "MP2": 318.4, "CCSD(T)": 319.1, "ZBL": 327.6, "Kr–C": 292.5, "Molière": 402.4}, {"distance_Å": 1.0, "r²SCAN": 196.9, "LDA": 193.4, "PBE0": 196.7, "ωB97M-V": 197.4, "Hartree–Fock": 200.2, "MP2": 197.1, "CCSD(T)": 197.8, "ZBL": 212.7, "Kr–C": 186.5, "Molière": 254.6}, {"distance_Å": 1.1, "r²SCAN": 125.1, "LDA": 122.3, "PBE0": 125.0, "ωB97M-V": 125.5, "Hartree–Fock": 128.0, "MP2": 125.0, "CCSD(T)": 125.7, "ZBL": 141.1, "Kr–C": 120.8, "Molière": 162.7}, {"distance_Å": 1.2, "r²SCAN": 81.12, "LDA": 78.68, "PBE0": 81.1, "ωB97M-V": 81.45, "Hartree–Fock": 83.82, "MP2": 80.91, "CCSD(T)": 81.57, "ZBL": 95.49, "Kr–C": 79.23, "Molière": 104.8}, {"distance_Å": 1.3, "r²SCAN": 53.06, "LDA": 50.93, "PBE0": 53.07, "ωB97M-V": 53.34, "Hartree–Fock": 55.62, "MP2": 52.85, "CCSD(T)": 53.47, "ZBL": 65.77, "Kr–C": 52.47, "Molière": 68.01}, {"distance_Å": 1.4, "r²SCAN": 34.52, "LDA": 32.64, "PBE0": 34.55, "ωB97M-V": 34.75, "Hartree–Fock": 36.93, "MP2": 34.33, "CCSD(T)": 34.91, "ZBL": 46.03, "Kr–C": 35.02, "Molière": 44.39}, {"distance_Å": 1.5, "r²SCAN": 21.96, "LDA": 20.3, "PBE0": 22.0, "ωB97M-V": 22.15, "Hartree–Fock": 24.2, "MP2": 21.8, "CCSD(T)": 22.33, "ZBL": 32.7, "Kr–C": 23.52, "Molière": 29.12}, {"distance_Å": 1.6, "r²SCAN": 13.33, "LDA": 11.88, "PBE0": 13.39, "ωB97M-V": 13.5, "Hartree–Fock": 15.39, "MP2": 13.21, "CCSD(T)": 13.68, "ZBL": 23.54, "Kr–C": 15.88, "Molière": 19.19}, {"distance_Å": 1.8, "r²SCAN": 3.311, "LDA": 2.199, "PBE0": 3.387, "ωB97M-V": 3.442, "Hartree–Fock": 5.021, "MP2": 3.244, "CCSD(T)": 3.594, "ZBL": 12.65, "Kr–C": 7.335, "Molière": 8.429}, {"distance_Å": 2.0, "r²SCAN": -1.348, "LDA": -2.22, "PBE0": -1.256, "ωB97M-V": -1.223, "Hartree–Fock": 0.122, "MP2": -1.371, "CCSD(T)": -1.109, "ZBL": 7.065, "Kr–C": 3.432, "Molière": 3.748}, {"distance_Å": 2.2, "r²SCAN": -3.383, "LDA": -4.098, "PBE0": -3.283, "ωB97M-V": -3.248, "Hartree–Fock": -2.055, "MP2": -3.371, "CCSD(T)": -3.167, "ZBL": 4.07, "Kr–C": 1.623, "Molière": 1.684}], "closest_approach": {"about": "The turning point of a head-on collision with that energy in the centre-of-mass frame, by interpolating each method's energies.", "values": [{"energy_eV": 1, "distance_Å": {"r²SCAN": 1.88, "LDA": 1.841, "PBE0": 1.883, "ωB97M-V": 1.885, "Hartree–Fock": 1.95, "MP2": 1.878, "CCSD(T)": 1.89, "ZBL": 2.747, "Kr–C": 2.331, "Molière": 2.331}, "formulas'_errors_in_%_of_r²SCAN's_distance": {"ZBL": 46.1, "Kr–C": 24.0, "Molière": 24.0}, "of_the_methods_but_Hartree–Fock": {"spread_in_%_of_r²SCAN's_distance": 2.6, "against_ZBL": "all stop the atoms closer together"}}, {"energy_eV": 3, "distance_Å": {"r²SCAN": 1.81, "LDA": 1.776, "PBE0": 1.812, "ωB97M-V": 1.814, "Hartree–Fock": 1.865, "MP2": 1.808, "CCSD(T)": 1.818, "ZBL": 2.315, "Kr–C": 2.036, "Molière": 2.055}, "formulas'_errors_in_%_of_r²SCAN's_distance": {"ZBL": 27.9, "Kr–C": 12.5, "Molière": 13.6}, "of_the_methods_but_Hartree–Fock": {"spread_in_%_of_r²SCAN's_distance": 2.4, "against_ZBL": "all stop the atoms closer together"}}, {"energy_eV": 10, "distance_Å": {"r²SCAN": 1.651, "LDA": 1.629, "PBE0": 1.652, "ωB97M-V": 1.654, "Hartree–Fock": 1.685, "MP2": 1.649, "CCSD(T)": 1.657, "ZBL": 1.879, "Kr–C": 1.719, "Molière": 1.758}, "formulas'_errors_in_%_of_r²SCAN's_distance": {"ZBL": 13.8, "Kr–C": 4.1, "Molière": 6.5}, "of_the_methods_but_Hartree–Fock": {"spread_in_%_of_r²SCAN's_distance": 1.7, "against_ZBL": "all stop the atoms closer together"}}, {"energy_eV": 30, "distance_Å": {"r²SCAN": 1.432, "LDA": 1.418, "PBE0": 1.432, "ωB97M-V": 1.433, "Hartree–Fock": 1.45, "MP2": 1.43, "CCSD(T)": 1.435, "ZBL": 1.526, "Kr–C": 1.439, "Molière": 1.493}, "formulas'_errors_in_%_of_r²SCAN's_distance": {"ZBL": 6.6, "Kr–C": 0.5, "Molière": 4.3}, "of_the_methods_but_Hartree–Fock": {"spread_in_%_of_r²SCAN's_distance": 1.1, "against_ZBL": "all stop the atoms closer together"}}, {"energy_eV": 100, "distance_Å": {"r²SCAN": 1.151, "LDA": 1.145, "PBE0": 1.151, "ωB97M-V": 1.152, "Hartree–Fock": 1.158, "MP2": 1.151, "CCSD(T)": 1.152, "ZBL": 1.188, "Kr–C": 1.144, "Molière": 1.211}, "formulas'_errors_in_%_of_r²SCAN's_distance": {"ZBL": 3.2, "Kr–C": -0.6, "Molière": 5.2}, "of_the_methods_but_Hartree–Fock": {"spread_in_%_of_r²SCAN's_distance": 0.6, "against_ZBL": "all stop the atoms closer together"}}, {"energy_eV": 300, "distance_Å": {"r²SCAN": 0.912, "LDA": 0.909, "PBE0": 0.911, "ωB97M-V": 0.912, "Hartree–Fock": 0.915, "MP2": 0.912, "CCSD(T)": 0.913, "ZBL": 0.92, "Kr–C": 0.895, "Molière": 0.964}, "formulas'_errors_in_%_of_r²SCAN's_distance": {"ZBL": 0.9, "Kr–C": -1.9, "Molière": 5.7}, "of_the_methods_but_Hartree–Fock": {"spread_in_%_of_r²SCAN's_distance": 0.4, "against_ZBL": "all stop the atoms closer together"}}, {"energy_eV": 1000, "distance_Å": {"r²SCAN": 0.667, "LDA": 0.666, "PBE0": 0.667, "ωB97M-V": 0.667, "Hartree–Fock": 0.668, "MP2": 0.668, "CCSD(T)": 0.668, "ZBL": 0.667, "Kr–C": 0.651, "Molière": 0.709}, "formulas'_errors_in_%_of_r²SCAN's_distance": {"ZBL": -0.1, "Kr–C": -2.4, "Molière": 6.4}, "of_the_methods_but_Hartree–Fock": {"spread_in_%_of_r²SCAN's_distance": 0.3, "against_ZBL": "they disagree on the sign"}}, {"energy_eV": 3000, "distance_Å": {"r²SCAN": 0.4717, "LDA": 0.4711, "PBE0": 0.4716, "ωB97M-V": 0.4718, "Hartree–Fock": 0.4721, "MP2": 0.4718, "CCSD(T)": 0.4718, "ZBL": 0.4738, "Kr–C": 0.4648, "Molière": 0.4994}, "formulas'_errors_in_%_of_r²SCAN's_distance": {"ZBL": 0.4, "Kr–C": -1.5, "Molière": 5.9}, "of_the_methods_but_Hartree–Fock": {"spread_in_%_of_r²SCAN's_distance": 0.2, "against_ZBL": "all stop the atoms closer together"}}]}, "momentum_transfer_cross_section": {"about": "The classical scattering integral of 1 − cos θ over the impact area, at that energy in the centre-of-mass frame, by our own quadrature. A calculated curve counts only where it's positive, so the pair's attraction is left out. The nuclear stopping is the energy that the moving atom loses to one at rest, integrated over the impact area, and so is that area times half its loss in a head-on collision. It's for the elements' mean masses, and leaves out electronic stopping.", "values": [{"energy_eV": 100, "area_Å²": {"r²SCAN": 4.83, "LDA": 4.77, "PBE0": 4.83, "ωB97M-V": 4.84, "Hartree–Fock": 4.9, "MP2": 4.83, "CCSD(T)": 4.84, "ZBL": 5.15, "Kr–C": 4.73, "Molière": 5.22}, "formulas'_errors_in_%_of_r²SCAN's_area": {"ZBL": 6.6, "Kr–C": -2.0, "Molière": 8.1}, "nuclear_stopping": {"Br on In": {"energy_in_the_laboratory_eV": 170, "eV_Å²": {"r²SCAN": 397.0, "ZBL": 423.0}}, "In on Br": {"energy_in_the_laboratory_eV": 244, "eV_Å²": {"r²SCAN": 570.0, "ZBL": 607.0}}}}, {"energy_eV": 300, "area_Å²": {"r²SCAN": 3.07, "LDA": 3.05, "PBE0": 3.07, "ωB97M-V": 3.07, "Hartree–Fock": 3.09, "MP2": 3.07, "CCSD(T)": 3.08, "ZBL": 3.16, "Kr–C": 2.98, "Molière": 3.41}, "formulas'_errors_in_%_of_r²SCAN's_area": {"ZBL": 2.8, "Kr–C": -3.0, "Molière": 11.1}, "nuclear_stopping": {"Br on In": {"energy_in_the_laboratory_eV": 509, "eV_Å²": {"r²SCAN": 756.0, "ZBL": 778.0}}, "In on Br": {"energy_in_the_laboratory_eV": 731, "eV_Å²": {"r²SCAN": 1090.0, "ZBL": 1120.0}}}}, {"energy_eV": 1000, "area_Å²": {"r²SCAN": 1.73, "LDA": 1.72, "PBE0": 1.73, "ωB97M-V": 1.73, "Hartree–Fock": 1.74, "MP2": 1.73, "CCSD(T)": 1.73, "ZBL": 1.72, "Kr–C": 1.64, "Molière": 1.94}, "formulas'_errors_in_%_of_r²SCAN's_area": {"ZBL": -0.6, "Kr–C": -5.2, "Molière": 12.0}, "nuclear_stopping": {"Br on In": {"energy_in_the_laboratory_eV": 1696, "eV_Å²": {"r²SCAN": 1420.0, "ZBL": 1410.0}}, "In on Br": {"energy_in_the_laboratory_eV": 2437, "eV_Å²": {"r²SCAN": 2040.0, "ZBL": 2030.0}}}}, {"energy_eV": 3000, "area_Å²": {"r²SCAN": 0.9, "LDA": 0.898, "PBE0": 0.9, "ωB97M-V": 0.901, "Hartree–Fock": 0.902, "MP2": 0.902, "CCSD(T)": 0.902, "ZBL": 0.906, "Kr–C": 0.869, "Molière": 1.02}, "formulas'_errors_in_%_of_r²SCAN's_area": {"ZBL": 0.6, "Kr–C": -3.5, "Molière": 13.7}, "nuclear_stopping": {"Br on In": {"energy_in_the_laboratory_eV": 5088, "eV_Å²": {"r²SCAN": 2220.0, "ZBL": 2230.0}}, "In on Br": {"energy_in_the_laboratory_eV": 7311, "eV_Å²": {"r²SCAN": 3190.0, "ZBL": 3200.0}}}}]}, "electronic_states": {"about": "In r²SCAN. The screening is the energy as a share of the bare nuclei's repulsion. The spin is the excess of electrons with one spin over those with the other, or 2S. Where S² is well over S(S + 1), the determinant mixes several spin states, and its spin needn't be the true ground state's. Other methods' spins are given where their lowest configuration's differs. A dipole is positive if the second atom's end is. The next configuration's energy is over the lowest's, and is given only where one that was run lies within 1 eV. It has to differ in its numbers of σ, π, δ or φ electrons, or of doubly filled orbitals.", "values": [{"distance_Å": 0.3, "screening": 0.125, "electrons": "31 σ, 37 π, 12 δ, 4 φ", "spin": 2, "S²": 2.0, "highest_filled_level_eV": -2.99, "dipole_D": 0.41, "next_configuration_eV": 0.43, "starts_tried": 18}, {"distance_Å": 0.35, "screening": 0.0986, "electrons": "32 σ, 36 π, 12 δ, 4 φ", "spin": 0, "S²": 0.0, "highest_filled_level_eV": -3.31, "dipole_D": -1.64, "starts_tried": 15}, {"distance_Å": 0.4, "screening": 0.0798, "electrons": "33 σ, 36 π, 12 δ, 3 φ", "spin": 2, "S²": 2.0, "highest_filled_level_eV": -2.17, "dipole_D": 3.0, "next_configuration_eV": 0.34, "starts_tried": 27}, {"distance_Å": 0.45, "screening": 0.0632, "electrons": "34 σ, 36 π, 13 δ, 1 φ", "spin": 2, "S²": 2.18, "highest_filled_level_eV": -3.03, "dipole_D": -2.78, "next_configuration_eV": 0.15, "starts_tried": 32}, {"distance_Å": 0.5, "screening": 0.0506, "electrons": "34 σ, 36 π, 14 δ", "spin": 2, "S²": 2.33, "highest_filled_level_eV": -3.29, "dipole_D": -3.06, "next_configuration_eV": 0.32, "starts_tried": 29}, {"distance_Å": 0.6, "screening": 0.0342, "electrons": "35 σ, 36 π, 13 δ", "spin": 2, "S²": 2.01, "highest_filled_level_eV": -2.53, "dipole_D": -0.65, "spin_in_other_methods": {"ωB97M-V": 0, "Hartree–Fock": 0, "MP2": 0, "CCSD(T)": 0}, "next_configuration_eV": 0.26, "starts_tried": 19}, {"distance_Å": 0.7, "screening": 0.0241, "electrons": "36 σ, 36 π, 12 δ", "spin": 0, "S²": 0.0, "highest_filled_level_eV": -2.33, "dipole_D": -3.74, "next_configuration_eV": 0.06, "starts_tried": 16}, {"distance_Å": 0.8, "screening": 0.0168, "electrons": "36 σ, 36 π, 12 δ", "spin": 0, "S²": 0.0, "highest_filled_level_eV": -2.57, "dipole_D": -2.48, "next_configuration_eV": 0.52, "starts_tried": 12}, {"distance_Å": 0.9, "screening": 0.0116, "electrons": "36 σ, 36 π, 12 δ", "spin": 0, "S²": 0.0, "highest_filled_level_eV": -2.9, "dipole_D": -1.89, "next_configuration_eV": 0.98, "starts_tried": 8}, {"distance_Å": 1.0, "screening": 0.00797, "electrons": "36 σ, 36 π, 12 δ", "spin": 0, "S²": 0.0, "highest_filled_level_eV": -3.25, "dipole_D": -1.83, "starts_tried": 8}, {"distance_Å": 1.1, "screening": 0.00557, "electrons": "36 σ, 36 π, 12 δ", "spin": 0, "S²": 0.0, "highest_filled_level_eV": -3.56, "dipole_D": -1.94, "starts_tried": 8}, {"distance_Å": 1.2, "screening": 0.00394, "electrons": "36 σ, 36 π, 12 δ", "spin": 0, "S²": 0.0, "highest_filled_level_eV": -3.82, "dipole_D": -2.09, "starts_tried": 7}, {"distance_Å": 1.3, "screening": 0.00279, "electrons": "36 σ, 36 π, 12 δ", "spin": 0, "S²": 0.0, "highest_filled_level_eV": -4.03, "dipole_D": -2.21, "starts_tried": 7}, {"distance_Å": 1.4, "screening": 0.00196, "electrons": "36 σ, 36 π, 12 δ", "spin": 0, "S²": 0.0, "highest_filled_level_eV": -4.23, "dipole_D": -2.25, "starts_tried": 7}, {"distance_Å": 1.5, "screening": 0.00133, "electrons": "36 σ, 36 π, 12 δ", "spin": 0, "S²": 0.0, "highest_filled_level_eV": -4.43, "dipole_D": -2.19, "starts_tried": 7}, {"distance_Å": 1.6, "screening": 0.000864, "electrons": "36 σ, 36 π, 12 δ", "spin": 0, "S²": 0.0, "highest_filled_level_eV": -4.63, "dipole_D": -2.02, "starts_tried": 7}, {"distance_Å": 1.8, "screening": 0.000241, "electrons": "36 σ, 36 π, 12 δ", "spin": 0, "S²": 0.0, "highest_filled_level_eV": -5.06, "dipole_D": -1.35, "starts_tried": 7}, {"distance_Å": 2.0, "screening": -0.000109, "electrons": "36 σ, 36 π, 12 δ", "spin": 0, "S²": 0.0, "highest_filled_level_eV": -5.5, "dipole_D": -0.33, "starts_tried": 7}, {"distance_Å": 2.2, "screening": -0.000301, "electrons": "36 σ, 36 π, 12 δ", "spin": 0, "S²": 0.0, "highest_filled_level_eV": -5.91, "dipole_D": 0.91, "starts_tried": 6}]}, "convergence_with_the_basis": [{"distance_Å": 0.45, "r²SCAN_eV": {"double_zeta": 3504.0, "triple_zeta": 3470.6, "quadruple_zeta": 3465.2}, "triple_over_quadruple_in_%": 0.2}, {"distance_Å": 0.9, "r²SCAN_eV": {"double_zeta": 320.2, "triple_zeta": 317.4, "quadruple_zeta": 316.6}, "triple_over_quadruple_in_%": 0.3}, {"distance_Å": 1.4, "r²SCAN_eV": {"double_zeta": 34.94, "triple_zeta": 34.52, "quadruple_zeta": 34.39}, "triple_over_quadruple_in_%": 0.4}, {"distance_Å": 1.8, "r²SCAN_eV": {"double_zeta": 3.369, "triple_zeta": 3.311, "quadruple_zeta": 3.28}, "triple_over_quadruple_in_%": 0.9}], "against_VASP": {"about": "How close VASP's PAW files can come. These are other runs than those above: r²SCAN without spin and with Fermi smearing of 0.3 eV, for the pair and its atoms, so that both codes treat spin and occupations alike. The values are free energies. VASP had its PBE-made files, a cubic box of 11 Å and the stated cutoff. Its error is against PySCF with all electrons, and includes those of its frozen cores, its overlapping spheres, its cutoff and its box, and that of PySCF's basis. The box's reached 3.5% in tests with Cs, at 3 eV. VASP's error is given as a percentage only where the all-electron repulsion is over 3 eV. A null is a run that didn't converge or finish, as VASP's may not where its spheres overlap far.", "values": [{"distance_Å": 1.0, "all_electrons_eV": 197.4, "VASP_eV": {"Br and In at 400 eV": 137.1, "Br and In_d at 400 eV": 162.4, "Br_GW and In_sv_GW at 900 eV": 156.7}, "error_in_%": {"Br and In at 400 eV": -30.6, "Br and In_d at 400 eV": -17.8, "Br_GW and In_sv_GW at 900 eV": -20.6}}, {"distance_Å": 1.1, "all_electrons_eV": 125.7, "VASP_eV": {"Br and In at 400 eV": 107.0, "Br and In_d at 400 eV": 115.0, "Br_GW and In_sv_GW at 900 eV": 106.7}, "error_in_%": {"Br and In at 400 eV": -14.9, "Br and In_d at 400 eV": -8.5, "Br_GW and In_sv_GW at 900 eV": -15.1}}, {"distance_Å": 1.2, "all_electrons_eV": 81.71, "VASP_eV": {"Br and In at 400 eV": 81.69, "Br and In_d at 400 eV": 81.03, "Br_GW and In_sv_GW at 900 eV": 73.87}, "error_in_%": {"Br and In at 400 eV": 0.0, "Br and In_d at 400 eV": -0.8, "Br_GW and In_sv_GW at 900 eV": -9.6}}, {"distance_Å": 1.3, "all_electrons_eV": 53.66, "VASP_eV": {"Br and In at 400 eV": 60.32, "Br and In_d at 400 eV": 55.68, "Br_GW and In_sv_GW at 900 eV": 51.0}, "error_in_%": {"Br and In at 400 eV": 12.4, "Br and In_d at 400 eV": 3.8, "Br_GW and In_sv_GW at 900 eV": -5.0}}, {"distance_Å": 1.4, "all_electrons_eV": 35.12, "VASP_eV": {"Br and In at 400 eV": 42.63, "Br and In_d at 400 eV": 36.79, "Br_GW and In_sv_GW at 900 eV": 34.49}, "error_in_%": {"Br and In at 400 eV": 21.4, "Br and In_d at 400 eV": 4.7, "Br_GW and In_sv_GW at 900 eV": -1.8}}, {"distance_Å": 1.5, "all_electrons_eV": 22.56, "VASP_eV": {"Br and In at 400 eV": 28.64, "Br and In_d at 400 eV": 23.34, "Br_GW and In_sv_GW at 900 eV": 22.51}, "error_in_%": {"Br and In at 400 eV": 26.9, "Br and In_d at 400 eV": 3.4, "Br_GW and In_sv_GW at 900 eV": -0.2}}, {"distance_Å": 1.6, "all_electrons_eV": 13.94, "VASP_eV": {"Br and In at 400 eV": 18.14, "Br and In_d at 400 eV": 14.16, "Br_GW and In_sv_GW at 900 eV": 13.96}, "error_in_%": {"Br and In at 400 eV": 30.1, "Br and In_d at 400 eV": 1.6, "Br_GW and In_sv_GW at 900 eV": 0.2}}, {"distance_Å": 1.8, "all_electrons_eV": 3.921, "VASP_eV": {"Br and In at 400 eV": 5.45, "Br and In_d at 400 eV": 3.876, "Br_GW and In_sv_GW at 900 eV": 3.89}, "error_in_%": {"Br and In at 400 eV": 39.0, "Br and In_d at 400 eV": -1.2, "Br_GW and In_sv_GW at 900 eV": -0.8}}, {"distance_Å": 2.0, "all_electrons_eV": -0.736, "VASP_eV": {"Br and In at 400 eV": -0.247, "Br and In_d at 400 eV": -0.759, "Br_GW and In_sv_GW at 900 eV": -0.767}}, {"distance_Å": 2.2, "all_electrons_eV": -2.77, "VASP_eV": {"Br and In at 400 eV": -2.613, "Br and In_d at 400 eV": -2.778, "Br_GW and In_sv_GW at 900 eV": -2.793}}]}, "run_times": ["a free atom's levels in PySCF, in r²SCAN and then Hartree–Fock, to choose its frozen core, 2 runs (1 atoms): 3 to 5 s each on 16 vCPUs (AMD EPYC).", "all-electron runs of a free atom in PySCF: a search of its configurations in r²SCAN, and then LDA, PBE0, ωB97M-V, Hartree–Fock, MP2 and CCSD(T), 2 runs (1 atoms): 30 to 47 s each on 16 vCPUs (AMD EPYC).", "all-electron runs of the pair at each distance in PySCF: a search of its configurations in r²SCAN, and then LDA, PBE0, ωB97M-V, Hartree–Fock, MP2 and CCSD(T) (2 atoms): 1,735 s on 32 vCPUs (AMD EPYC).", "a search of the pair's configurations, in all-electron Hartree–Fock in PySCF (2 atoms): 321 s on 16 vCPUs (AMD EPYC).", "all-electron r²SCAN single points without spin in PySCF, of the pair and its atoms (2 atoms): 113 s on 16 vCPUs (AMD EPYC)."]}